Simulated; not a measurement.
{"formula": "Ra(NH3)2(BH4)2", "space_group": "Pnc2", "property": "one free layer's structure and bands, and the energy to peel it off the crystal", "method": {"name": "r²SCAN+rVV10, with HSE06 for the gap that is marked so", "program": "dft", "known_error": "In our tests its exfoliation energies lay within the wide scatter of measurements for three crystals and 35% under the one measurement for a fourth, the gaps of 11 monolayers were on average a fifth narrower than tunnelling spectra give on a substrate (which itself narrows them), and the ionisation energies of three dichalcogenides were within 0.15 eV of the usual values on a substrate, so that with the narrow gaps their affinities came out 0.4 to 0.6 eV too large, while wide-gap BN's ionisation energy was 1.5 eV too small. Those tests were all without HSE06."}, "notes": ["Energies are for each Å² that the layer has in the crystal.", "The layers touch through hydrogen atoms and may be held by hydrogen bonds, which hold none of the crystals in our tests.", "The layer's other figures leave out spin–orbit coupling.", "The shortest contact between the crystal's layers is H–H.", "The layer was relaxed with about 14 Å of vacuum between its images, keeping its symmetry, and wasn't tested for distortions or unstable vibrations. Its cell is converged to about 0.3% by its stress, with any steps made between relaxations in fixed cells.", "The space group and the ground state are the bulk crystal's, as are the sizes of the errors in the later notes, though their warnings about the method hold for the layer too.", "The remaining notes are on the crystal's structure and ground state.", "Nearly all the compounds of Ra from which the hull is built are copies of like elements' compounds, so a missing competing phase is likelier than usual.", "The gap in r²SCAN+rVV10 is typically 20 to 30% too narrow, by our tests."], "caution": "Some of these results are doubtful; see the notes after them.", "structure": {"free_layer": {"layer_group_in_its_standard_setting": "pman", "cell": {"a": 6.205, "b": 8.623, "gamma": 90.0}, "columns": ["element", "x", "y", "height_Å"], "atoms": [["Ra", 0.0, 0.0, 0.0], ["Ra", 0.5, 0.5, 0.0], ["B", 0.75, 0.25, -1.637], ["B", 0.75, 0.75, -1.637], ["B", 0.25, 0.25, 1.637], ["B", 0.25, 0.75, 1.637], ["N", 0.1959, 0.5, -2.313], ["N", 0.3041, 0.0, -2.313], ["N", 0.6959, 0.0, 2.313], ["N", 0.8041, 0.5, 2.313], ["H", 0.2196, 0.0, -3.182], ["H", 0.2804, 0.5, -3.182], ["H", 0.0956, 0.4067, -2.34], ["H", 0.0956, 0.5933, -2.34], ["H", 0.4044, 0.0933, -2.34], ["H", 0.4044, 0.9067, -2.34], ["H", 0.6431, 0.3368, -2.333], ["H", 0.6431, 0.6632, -2.333], ["H", 0.8569, 0.1632, -2.333], ["H", 0.8569, 0.8368, -2.333], ["H", 0.6309, 0.1739, -0.904], ["H", 0.6309, 0.8261, -0.904], ["H", 0.8691, 0.3261, -0.904], ["H", 0.8691, 0.6739, -0.904], ["H", 0.1309, 0.3261, 0.904], ["H", 0.1309, 0.6739, 0.904], ["H", 0.3691, 0.1739, 0.904], ["H", 0.3691, 0.8261, 0.904], ["H", 0.1431, 0.1632, 2.333], ["H", 0.1431, 0.8368, 2.333], ["H", 0.3569, 0.3368, 2.333], ["H", 0.3569, 0.6632, 2.333], ["H", 0.5956, 0.0933, 2.34], ["H", 0.5956, 0.9067, 2.34], ["H", 0.9044, 0.4067, 2.34], ["H", 0.9044, 0.5933, 2.34], ["H", 0.7196, 0.5, 3.182], ["H", 0.7804, 0.0, 3.182]], "relaxed_in": "r²SCAN+rVV10"}, "bulk_crystal": {"cell": {"a": 6.734, "b": 6.73, "c": 8.409}, "sites": [["Ra", "2a", 0, 0, 0.0093], ["B", "4c", 0.2342, 0.2452, 0.2638], ["N", "4c", 0.3162, 0.6933, 0.0126], ["H", "4c", 0.1265, 0.1439, 0.3492], ["H", "4c", 0.1264, 0.1528, 0.6781], ["H", "4c", 0.2683, 0.56, 0.055], ["H", "4c", 0.3391, 0.1459, 0.8435], ["H", "4c", 0.336, 0.1345, 0.1825], ["H", "4c", 0.3732, 0.6639, 0.9031], ["H", "4c", 0.436, 0.7689, 0.5801]], "relaxed_in": "r²SCAN+rVV10", "starting_structure": "a guess, made by putting other elements into another crystal's structure, with its cell estimated from like compounds, by learned potentials and a fit to DFT's volumes"}}, "values": {"exfoliation_energy_meV_per_Å2": 15.1, "exfoliation_energy_meV_per_atom": 23, "exfoliation_energy_without_relaxing_the_layer_meV_per_Å2": 18.6, "layer_band_gap_eV": 6.09, "layer_gap_is_direct": null, "layer_least_direct_gap_eV": 6.11, "layer_least_direct_gap_at": "Γ", "layer_band_gap_hse06_eV": 6.66, "layer_band_gap_with_spin_orbit_eV": 6.04, "layer_ionisation_energy_eV": 6.98, "layer_electron_affinity_eV": 0.89, "layer_magnetic_order": "none", "layer_thickness_between_outermost_nuclei_Å": 6.36, "layer_strain_when_freed_percent": {"least": -7.8, "greatest": 2.5}, "layer_spacing_in_the_crystal_Å": 6.73, "shortest_contact_between_layers_Å": 1.98}, "ground_state": {"method": "r²SCAN+rVV10", "program": "dft", "energy_above_hull_meV_per_atom": 5, "magnetic_order": "none"}, "notes_on_the_results": {"notes": ["The layer changes its shape when it's freed, with atoms moving by up to 0.7 Å.", "The layer's gap comes out indirect, with its valence top at S and its conduction bottom at Γ, but by under 0.1 eV, too little for the method to settle.", "In HSE06, by the DFT code, at the same positions and without spin–orbit coupling, the layer's gap is 6.66 eV, direct or nearly so. The crystal's gap in HSE06 is 6.89 eV.", "In the DFT code's r²SCAN+rVV10, the layer's gap is 6.04 eV with spin–orbit coupling and 6.09 eV without.", "The lowest empty level lies so near the vacuum's that it may be a diffuse state, which spreads out from the layer's faces. Its depth, and so the gap and the affinity, can depend much on the functional."]}, "run_times": {"this_property": ["r²SCAN+rVV10 single point, 10 runs (38 atoms): from 10 s (48 k-points) to 28 s (12 k-points, cell with vacuum) on 16 vCPUs, summing to 3.1 min.", "r²SCAN+rVV10 single point (38 atoms, 8 k-points, cell with vacuum): 78 s on 4 vCPUs (Intel Xeon).", "r²SCAN+rVV10 relaxation in a fixed cell, 10 runs (38 atoms): from 75 s (12 k-points, cell with vacuum, 4 steps) to 10 min (12 k-points, cell with vacuum, 18 steps) on 16 vCPUs, summing to 32 min.", "r²SCAN+rVV10 single point with band energies, 4 runs (38 atoms, 12 k-points, cell with vacuum): from 18 s (bands at 16 k-points) to 43 s (bands at 40 k-points) on 16 vCPUs, summing to 2.1 min.", "HSE06 single point with band energies, 2 runs (38 atoms, 9 k-points, bands at 1 k-point, cell with vacuum): 35 to 37 s each on 32 vCPUs (Intel Xeon).", "HSE06 single point (38 atoms, 3×3×3 k-mesh): 26 s on 16 vCPUs (Intel Xeon).", "r²SCAN+rVV10+SOC single point with band energies (38 atoms, 8 k-points, bands at 13 k-points, cell with vacuum): 2.4 min on 16 vCPUs (Intel Xeon).", "Together these used 11 vCPU-hours."]}}